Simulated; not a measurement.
{"material": "amorphous Hf₀.₇Tm₀.₃O₁.₈₅ on InGaAs₂", "family": "amorphous insulators on silicon, germanium and other cubic channels", "design": {"channel": "InGaAs2", "host": "Hf", "guest": "Tm", "share": 0.3, "nitrogen": 0}, "what": "one cell of amorphous Hf₀.₇Tm₀.₃O₁.₈₅", "formula": "Hf24Tm10O63", "method": "Quenched from the melt with the learned potential PET-MAD, which also gave the vibrations, and relaxed with its cell in r²SCAN (our DFT code). The gap with vibrations is from one snapshot, so its difference from the gap at rest is noisy. A gap is at Γ. It passes over one filled level for every 20 anions, and up to as many empty ones that are spread over fewer than ten atoms. The optical permittivity is from r²SCAN in VASP.", "check_against_measurements": {"summary": "This method failed its check, against internal photoemission from one group on 12 channels and photoemission from seven groups on silicon. Between channels, a change in the insulator's conduction edge over the channel's valence edge was 0.68 eV off (root mean square), where 0.5 was allowed and predicting no change gives 0.70. A change of insulator was 0.69 eV off for electrons, against 0.64, and 0.87 for holes, against 0.92. Without silica, both were about twice as far off as predicting no change. Against internal photoemission, the conduction edges of insulators other than silica lay 0.5 eV too low on silicon, on average, and 0.5 eV too high on germanium. Barriers for holes were 0.7 eV too high on average, and Al₂O₃'s and HfO₂'s on silicon 0.9 to 2.3 eV too high. Nine of the alloy channels weren't compared, SiGe among them. The channel's gap, which the barrier for electrons subtracts, is unchecked, as are the density, the permittivity and the bonds.", "properties": {}}, "known_limit": "Where our DFT code holds a lanthanide's 4f shell in the core, it uses pslibrary's PAW files with an added f projector. That projector was set by agreement with VASP, so a repeat in VASP isn't wholly independent.", "caveats": ["The learned potential treated Tm as Lu. DFT has Tm with its 4f shell in the core, so the edges leave out any 4f levels.", "By our own rule, a cell is partly crystallised if its cations' strongest Bragg peak is over half a perfect crystal's. Glassy ones have 0.15 to 0.4 of it, and some lie between.", "The hybrid's gaps of these glasses can miss those of real films by about 2 eV either way. Silica's is 9.9 eV against a measured 8.9 (Afanas'ev and Stesmans, 2000)."], "quench_ps": 14.4, "partly_crystallised": false, "density_g_cm3": 9.333, "optical_permittivity_zz": 4.23, "gap_ev": {"r2scan": 4.716, "hse06": 5.786, "dielectric_dependent_pbe0": 6.409, "dielectric_dependent_pbe0_with_vibrations": 6.205}, "cations": {"Hf": {"anions_around": 6.375, "median_bond_angstrom": 2.106}, "Tm": {"anions_around": 6.9, "median_bond_angstrom": 2.241}}, "largest_force_left_ev_angstrom": 0.018, "structure_from_learned_potential": {"lattice_angstrom": [[10.739, 0.0, 0.0], [0.0, 10.739, 0.0], [0.0, 0.0, 10.739]], "sites_fractional": [["O", 0.4561, 0.8891, 0.224], ["Tm", 0.5494, 0.56, 0.8641], ["O", 0.3071, 0.7156, 0.9189], ["O", 0.3128, 0.0802, 0.7857], ["Hf", 0.0519, 0.7586, 0.1022], ["Tm", 0.2093, 0.5581, 0.8463], ["O", 0.4718, 0.1982, 0.4847], ["Hf", 0.0726, 0.4745, 0.1671], ["O", 0.2476, 0.043, 0.2406], ["O", 0.1389, 0.2645, 0.2934], ["Hf", 0.3836, 0.2423, 0.8756], ["O", 0.2868, 0.0267, 0.4771], ["O", 0.5736, 0.4155, 0.5081], ["O", 0.7854, 0.4736, 0.6756], ["O", 0.6459, 0.6712, 0.7193], ["Hf", 0.307, 0.5621, 0.3311], ["Hf", 0.6794, 0.0708, 0.8827], ["Hf", 0.9452, 0.2497, 0.3498], ["O", 0.2673, 0.4872, 0.1553], ["Hf", 0.6109, 0.2743, 0.3751], ["O", 0.4654, 0.4058, 0.9546], ["O", 0.4773, 0.1781, 0.2543], ["O", 0.7536, 0.1496, 0.7321], ["Hf", 0.2657, 0.8983, 0.8444], ["O", 0.5089, 0.656, 0.4957], ["O", 0.3236, 0.203, 0.0666], ["O", 0.9288, 0.7145, 0.7893], ["O", 0.7932, 0.9122, 0.3205], ["O", 0.1032, 0.9473, 0.7355], ["Tm", 0.5708, 0.7843, 0.3505], ["O", 0.7618, 0.8934, 0.8585], ["O", 0.5334, 0.1545, 0.966], ["Hf", 0.4006, 0.3675, 0.5737], ["O", 0.2921, 0.7405, 0.4266], ["O", 0.3645, 0.9354, 0.0027], ["O", 0.4688, 0.2657, 0.7147], ["O", 0.0912, 0.1145, 0.9446], ["O", 0.3647, 0.8526, 0.6849], ["O", 0.6046, 0.9515, 0.5277], ["Tm", 0.4295, 0.3678, 0.1445], ["Hf", 0.1984, 0.8828, 0.3492], ["Hf", 0.8528, 0.2889, 0.6588], ["Hf", 0.867, 0.7301, 0.3486], ["O", 0.97, 0.6733, 0.5054], ["O", 0.8598, 0.9125, 0.6294], ["O", 0.0167, 0.1925, 0.7074], ["Tm", 0.7202, 0.7741, 0.0225], ["O", 0.1207, 0.5338, 0.3405], ["Hf", 0.3909, 0.7566, 0.0911], ["Tm", 0.9581, 0.9679, 0.8886], ["O", 0.1717, 0.6802, 0.6797], ["O", 0.0282, 0.8285, 0.285], ["O", 0.1121, 0.8618, 0.9585], ["O", 0.6433, 0.9746, 0.0816], ["O", 0.567, 0.97, 0.7667], ["O", 0.2404, 0.2474, 0.5457], ["O", 0.403, 0.5404, 0.7232], ["Hf", 0.126, 0.0795, 0.5904], ["Hf", 0.6865, 0.8492, 0.6793], ["O", 0.9828, 0.1073, 0.4742], ["O", 0.8355, 0.1001, 0.9871], ["O", 0.0975, 0.9025, 0.5065], ["Hf", 0.0584, 0.2877, 0.8667], ["O", 0.6121, 0.388, 0.2268], ["O", 0.9113, 0.3828, 0.2224], ["O", 0.7301, 0.7502, 0.4938], ["O", 0.0466, 0.472, 0.7501], ["Hf", 0.6793, 0.5714, 0.5418], ["Tm", 0.7879, 0.0311, 0.4798], ["O", 0.7096, 0.7111, 0.2187], ["O", 0.9654, 0.3554, 0.5062], ["O", 0.0834, 0.3253, 0.0519], ["O", 0.5406, 0.7068, 0.9891], ["O", 0.7573, 0.1612, 0.2917], ["Tm", 0.7592, 0.511, 0.1872], ["O", 0.7548, 0.5708, 0.969], ["Hf", 0.1396, 0.1571, 0.1215], ["O", 0.9375, 0.6258, 0.1917], ["Tm", 0.4481, 0.0484, 0.6271], ["O", 0.9808, 0.1047, 0.2076], ["O", 0.4521, 0.641, 0.2339], ["O", 0.8966, 0.8702, 0.0717], ["O", 0.2341, 0.3522, 0.8421], ["Hf", 0.3545, 0.6859, 0.604], ["Hf", 0.8149, 0.0282, 0.1644], ["Tm", 0.0799, 0.5093, 0.5393], ["Hf", 0.0162, 0.7933, 0.6401], ["O", 0.2823, 0.5146, 0.524], ["Hf", 0.88, 0.5395, 0.8279], ["O", 0.7561, 0.2382, 0.4997], ["O", 0.7776, 0.5462, 0.3859], ["O", 0.3758, 0.3782, 0.3554], ["O", 0.2234, 0.7569, 0.1851], ["Hf", 0.3073, 0.1873, 0.3697], ["O", 0.8801, 0.346, 0.8564], ["Hf", 0.4628, 0.048, 0.1163], ["O", 0.0682, 0.585, 0.0017]]}, "structure_after_r2scan": {"lattice_angstrom": [[10.829, 0.07, 0.121], [0.07, 10.735, 0.065], [0.121, 0.065, 10.687]], "sites_fractional": [["O", 0.4575, 0.892, 0.2265], ["Tm", 0.5151, 0.583, 0.8666], ["O", 0.3335, 0.6993, 0.9147], ["O", 0.314, 0.0765, 0.79], ["Hf", 0.0575, 0.7593, 0.1074], ["Tm", 0.2047, 0.555, 0.8502], ["O", 0.4715, 0.1945, 0.4802], ["Hf", 0.0758, 0.4739, 0.1728], ["O", 0.2433, 0.0446, 0.2406], ["O", 0.1376, 0.2686, 0.2917], ["Hf", 0.3778, 0.2431, 0.8727], ["O", 0.2869, 0.0252, 0.477], ["O", 0.5677, 0.4158, 0.5037], ["O", 0.7847, 0.4659, 0.6618], ["O", 0.6576, 0.6607, 0.7336], ["Hf", 0.3063, 0.56, 0.3291], ["Hf", 0.6804, 0.0702, 0.8769], ["Hf", 0.937, 0.2514, 0.3521], ["O", 0.2711, 0.4847, 0.1571], ["Hf", 0.6072, 0.2754, 0.3697], ["O", 0.4547, 0.4105, 0.9462], ["O", 0.4753, 0.1783, 0.248], ["O", 0.7514, 0.1413, 0.715], ["Hf", 0.2712, 0.8982, 0.8449], ["O", 0.5117, 0.6652, 0.5046], ["O", 0.3217, 0.2045, 0.0639], ["O", 0.9247, 0.7124, 0.7905], ["O", 0.7933, 0.9137, 0.3241], ["O", 0.1057, 0.9461, 0.7354], ["Tm", 0.5776, 0.7933, 0.3562], ["O", 0.7672, 0.8956, 0.8567], ["O", 0.5316, 0.1557, 0.959], ["Hf", 0.3979, 0.3654, 0.5721], ["O", 0.2895, 0.7387, 0.4262], ["O", 0.366, 0.9327, 0.0036], ["O", 0.4651, 0.2569, 0.7096], ["O", 0.0889, 0.1154, 0.949], ["O", 0.3653, 0.8502, 0.6833], ["O", 0.6046, 0.9464, 0.5278], ["Tm", 0.4317, 0.3648, 0.1399], ["Hf", 0.1987, 0.8836, 0.3494], ["Hf", 0.855, 0.2845, 0.6536], ["Hf", 0.8695, 0.7321, 0.3525], ["O", 0.9723, 0.6738, 0.5085], ["O", 0.8595, 0.9079, 0.6247], ["O", 0.0158, 0.1881, 0.7126], ["Tm", 0.7326, 0.7728, 0.0221], ["O", 0.121, 0.5357, 0.3436], ["Hf", 0.3976, 0.7587, 0.0983], ["Tm", 0.9637, 0.9685, 0.8906], ["O", 0.1692, 0.6775, 0.6833], ["O", 0.0297, 0.8306, 0.2887], ["O", 0.1203, 0.8537, 0.9557], ["O", 0.6456, 0.9783, 0.0803], ["O", 0.5689, 0.9647, 0.7678], ["O", 0.2387, 0.2457, 0.545], ["O", 0.3976, 0.5355, 0.7145], ["Hf", 0.1227, 0.0789, 0.5896], ["Hf", 0.6908, 0.8423, 0.682], ["O", 0.9766, 0.1088, 0.4801], ["O", 0.8335, 0.1016, 0.9812], ["O", 0.0969, 0.9044, 0.5068], ["Hf", 0.0496, 0.2904, 0.8672], ["O", 0.6125, 0.3888, 0.221], ["O", 0.9109, 0.3853, 0.2246], ["O", 0.7321, 0.7458, 0.5003], ["O", 0.0376, 0.4758, 0.7614], ["Hf", 0.676, 0.5662, 0.5404], ["Tm", 0.7825, 0.0355, 0.4833], ["O", 0.7142, 0.7157, 0.223], ["O", 0.9725, 0.3532, 0.5082], ["O", 0.0816, 0.33, 0.0493], ["O", 0.5523, 0.717, 0.0027], ["O", 0.7483, 0.1573, 0.2898], ["Tm", 0.7605, 0.5146, 0.1879], ["O", 0.7683, 0.5723, 0.98], ["Hf", 0.1373, 0.161, 0.123], ["O", 0.9406, 0.6283, 0.1963], ["Tm", 0.4484, 0.0456, 0.6266], ["O", 0.9752, 0.1122, 0.208], ["O", 0.454, 0.6422, 0.2401], ["O", 0.9034, 0.8746, 0.0726], ["O", 0.2274, 0.3487, 0.832], ["Hf", 0.3488, 0.6857, 0.6001], ["Hf", 0.8137, 0.0308, 0.1628], ["Tm", 0.0805, 0.5083, 0.5425], ["Hf", 0.0165, 0.7926, 0.6418], ["O", 0.2811, 0.5137, 0.5212], ["Hf", 0.8595, 0.54, 0.817], ["O", 0.7625, 0.2493, 0.4865], ["O", 0.7779, 0.5454, 0.3877], ["O", 0.3773, 0.3755, 0.3541], ["O", 0.2269, 0.759, 0.1873], ["Hf", 0.3054, 0.187, 0.3684], ["O", 0.8701, 0.3438, 0.8479], ["Hf", 0.4642, 0.048, 0.1118], ["O", 0.0884, 0.5913, 0.0163]]}, "run_times": ["r²SCAN and HSE06 on the channel's crystal in our DFT code (8 atoms): 279 s on 16 vCPUs (AMD EPYC).", "melt, quench and vibrations of the glass with PET-MAD, 6 runs (97 atoms): 1,733 to 1,949 s each on 4 vCPUs (AMD EPYC).", "r²SCAN relaxation of the glass in our DFT code, 6 runs (97 atoms): 218 to 363 s each on 16 vCPUs (Intel Xeon).", "levels of the glass in our DFT code, once with HSE06 and twice with dielectric-dependent PBE0, 6 runs (97 atoms): 447 to 944 s each on 16 vCPUs (AMD EPYC, Intel Xeon).", "melt and quench of the insulator on the channel with PET-MAD, 10 runs (234 atoms): 416 to 1,401 s each on 16 vCPUs (AMD EPYC, Intel Xeon).", "r²SCAN relaxation of the stack in our DFT code, 10 runs (234 atoms): 412 to 1,398 s each on 16 vCPUs (Intel Xeon)."]}